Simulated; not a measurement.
{"formula": "Pr(HPO3)(H2PO2)·2H2O", "space_group": "P2_12_12_1", "property": "Bader charges", "method": {"name": "r²SCAN+rVV10, with Bader's analysis of the density", "program": "our DFT code", "known_error": "In our tests on ten compounds of lanthanides with 4f in the core, our DFT code's charge on the lanthanide was 0.03 to 0.08 e higher than VASP's, and no other element's differed by more."}, "notes": ["Sites are numbered by element in the order of the structure's list, and are given only where an element's atoms differ by 0.05 e or more.", "A Bader charge is not an oxidation state: in a salt it's usually smaller, and in an alloy it also counts how the atoms share the space.", "Our own script averages the atoms' charges, and gives any maximum of the density on a bond between two like atoms of a non-metal or metalloid to those atoms.", "The remaining notes are on the crystal's structure and ground state.", "Pr is calculated as trivalent, with its 4f electrons held in the core, so their moment and levels are left out. Its PAW file is pslibrary's, regenerated with an added f projector that was set by agreement with VASP.", "Pr's filled 4f level can really lie above the anions' bands, and narrow the gap greatly.", "The gap in r²SCAN+rVV10 is usually too narrow, unless a real 4f level lies inside it."], "values": {"mean_charges_e": {"Pr": 2.38, "H": 0.11, "P": 3.56, "O": -1.47}, "charges_of_unlike_sites_e": {"H1": -0.58, "H2": 0.64, "H3": -0.6, "H4": -0.57, "H5": 0.63, "H6": 0.64, "H7": 0.63, "P1": 3.44, "P2": 3.68, "O1": -1.55, "O2": -1.54, "O3": -1.56, "O4": -1.56, "O5": -1.26, "O6": -1.29, "O7": -1.55}, "mean_basin_volumes_Å3": {"Pr": 16.6, "H": 5.6, "P": 4.3, "O": 17.5}}, "structure": {"cell": {"a": 6.6, "b": 7.153, "c": 16}, "sites": [["Pr", "4a", 0.1518, 0.16, 0.2285], ["H", "4a", -0.0198, 0.3476, 0.481], ["H", "4a", 0.0528, 0.7611, 0.5847], ["H", "4a", 0.142, 0.3018, 0.6163], ["H", "4a", 0.1994, 0.5576, 0.9876], ["H", "4a", 0.2103, 0.0059, 0.9113], ["H", "4a", 0.2365, 0.8485, 0.5351], ["H", "4a", 0.2354, 0.7801, 0.4042], ["P", "4a", 0.1452, 0.3997, 0.43], ["P", "4a", 0.1952, 0.3414, 0.6995], ["O", "4a", -0.0046, 0.8737, 0.7514], ["O", "4a", 0.0914, 0.5775, 0.3837], ["O", "4a", 0.1586, 0.4914, 0.1985], ["O", "4a", 0.1765, 0.8246, 0.2304], ["O", "4a", 0.1746, 0.13, 0.9321], ["O", "4a", 0.1727, 0.8406, 0.5904], ["O", "4a", 0.2069, 0.2316, 0.3785]], "relaxed_in": "r²SCAN+rVV10", "starting_structure": "a measured one from the Crystallography Open Database"}, "ground_state": {"method": "r²SCAN+rVV10", "program": "our DFT code", "energy_above_hull_meV_per_atom": 43, "magnetic_order_without_4f_moments": "none"}, "run_times": {"this_property": ["Our DFT code, r²SCAN+rVV10 single point with Bader charges (68 atoms, 60 k-points): 63 s on 16 vCPUs (AMD EPYC)."]}}